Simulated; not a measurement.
{"material": "amorphous SiO₂/largely crystalline HfO₂ with an oxide layer of 50% B and 50% Bi", "family": "dipole layers between amorphous silica and largely crystalline hafnia", "design": {"dopant": "Bi", "codopant": "B", "share": 50}, "added_cations_1e14_per_cm2": {"B": 3.63, "Bi": 3.63}, "method": "Learned potentials made this structure. NEP89 quenched the two films, and PET-MAD relaxed them, and then, with every mass set to 25 u, melted the middle of the stack at 5000 K, held it at 3200 K for 4.5 ps, cooled it to 1400 K in 9 ps and then to 100 K, and relaxed it. r²SCAN at 500 eV (PAW, Γ point, dipole correction) then relaxed it for up to 12 steps, towards 0.12 eV/Å. Atoms tagged 0 stayed where the potentials put them, and those tagged 2 moved as one body. The undoped stacks' and crystalline oxides' values were calculated beforehand in the DFT code, with the same PAW files. A threshold shift is the vacuum step of a blank, which is the same stack with a layer of HfO₂, less this stack's.", "check_against_measurements": "This method missed its check: for six elements, differences between mean shifts were 0.32 V off, where 0.25 was allowed and predicting no change gives 0.44. That supports a large change's direction, and not its size. The other quantities are unchecked. No measured shift was compared for B. No measured shift was compared for Bi.", "limits": "There is no silicon channel, gate metal or fixed charge, and the layer was put at the interface by hand. The potentials have no explicit long-range electrostatics. PET-MAD's energies favour large dipoles more than r²SCAN's do, so it probably exaggerates differences between layers. The slab's free faces can set its gap. The melt's height is fixed by an assumed volume for each oxide, which the added thickness mostly repeats.", "note": "This is one small glass. Its step scatters from glass to glass by 0.6 to 1.2 V, depending on the layer, so only the mean of many is a prediction. A state's shares are as the DFT code divides it among the atoms, and another division would give other shares.", "zero_of_the_shifts": "The blank only adds HfO₂ to HfO₂, which should shift nothing, yet its vacuum step lies 0.26 ± 0.05 V from that of the stack with no layer, for an unknown cause. So the zero of these shifts is unsure by about that much, and those from the blank were mostly more negative than the measured ones.", "threshold_shift_of_all_cells_V": {"mean": -0.601, "standard_error": 0.066, "cells": 128, "mean_from_the_stack_with_no_layer": -0.336}, "r2SCAN": {"vacuum_step_hafnia_less_silica_eV": -1.0, "slab_gap_eV": 3.718, "highest_filled_state_shares": {"O": 0.94, "Si": 0.0, "Hf": 0.04, "Bi": 0.01, "B": 0.0}, "lowest_empty_state_shares": {"O": 0.41, "Si": 0.0, "Hf": 0.09, "Bi": 0.49, "B": 0.0}, "threshold_shift_V": 0.05, "largest_force_left_eV_per_angstrom": 0.112, "dopants": {"B": {"effective_coordination_number": 2.96, "oxygen_bond_angstrom": 1.371, "share_of_its_oxygens_on_Si": 0.08, "share_of_its_oxygens_on_Hf": 0.83}, "Bi": {"effective_coordination_number": 4.17, "oxygen_bond_angstrom": 2.244, "share_of_its_oxygens_on_Si": 0.25, "share_of_its_oxygens_on_Hf": 0.75}}, "Si_O_Si_bridges": 45, "oxygens_on_one_Si": 6, "O_O_bonds": 0}, "structure_from_the_learned_potentials": {"cell_angstrom": [10.5, 10.5, 29.0], "elements": "O O O O Si O O Si O O O Si O O Si O O Si O O O O O O O O O O Si O Si O Si O O Si O Si O O O O Si O Si O O Si O O Si Si Si O O Si O O O O O Si Si O Si Si O Si Si Si O O O O O O O O O O Hf Hf Hf Hf Hf O Hf O O Hf Hf O O O O O O O O Hf O O O Hf Hf O Hf O O Hf Hf O Hf O O Hf O O O O O O Hf O O Hf Hf Hf O O Hf Hf Hf O Hf O O O O O O O O O Bi B B Bi O O Bi O O O B O B O O O Bi O O O", "tags": "01000010101100001000110010110110011101110110101010101000111111100011011021212121222121112212122222112212122111122221211112211211211122221111122111111111111111111111", "positions_angstrom": [[1.927, 1.31, 7.627], [8.264, 9.923, 12.476], [3.949, 4.829, 5.856], [0.362, 1.265, 5.506], [1.901, 1.433, 5.994], [4.692, 8.739, 5.372], [5.087, 6.848, 14.399], [2.369, 4.428, 5.986], [1.733, 2.218, 12.49], [0.579, 6.617, 7.43], [10.401, 3.884, 11.673], [4.903, 7.157, 12.816], [9.398, 4.539, 7.207], [5.057, 4.369, 8.057], [8.849, 8.543, 6.052], [2.846, 0.21, 5.48], [0.275, 9.831, 12.297], [0.757, 1.27, 8.744], [10.086, 7.746, 5.331], [2.122, 8.178, 5.851], [7.653, 7.212, 9.694], [0.939, 6.246, 11.89], [7.41, 8.107, 5.419], [7.438, 3.297, 8.432], [5.275, 2.626, 10.066], [5.612, 6.641, 6.666], [4.624, 8.469, 9.938], [2.192, 8.693, 10.994], [5.364, 5.053, 6.626], [8.739, 5.824, 11.545], [2.368, 5.441, 12.22], [6.166, 9.104, 7.49], [8.04, 3.655, 6.955], [2.392, 4.297, 11.046], [10.456, 5.283, 9.516], [8.716, 8.37, 9.247], [9.86, 1.13, 7.939], [9.6, 10.375, 13.321], [5.42, 6.528, 16.739], [0.973, 2.499, 9.764], [2.357, 2.89, 5.433], [8.041, 9.76, 9.75], [7.269, 6.212, 10.903], [6.804, 4.389, 6.145], [1.318, 3.074, 11.229], [1.598, 4.3, 7.442], [3.771, 0.336, 10.987], [5.981, 8.136, 6.182], [6.263, 0.533, 11.362], [1.528, 5.65, 5.231], [5.116, 1.025, 10.337], [9.491, 1.085, 6.352], [6.066, 3.771, 9.205], [8.904, 10.156, 5.9], [3.611, 9.394, 7.678], [0.962, 7.053, 5.913], [9.608, 9.949, 14.889], [10.114, 8.252, 10.128], [6.315, 6.81, 12.062], [0.844, 10.47, 9.697], [6.542, 4.888, 10.299], [7.814, 0.156, 11.088], [3.72, 9.197, 11.148], [8.875, 8.168, 7.626], [4.966, 9.235, 8.569], [0.256, 5.11, 7.945], [4.445, 8.689, 12.508], [10.254, 5.441, 11.109], [3.306, 9.262, 6.078], [0.701, 9.313, 10.807], [5.31, 0.301, 8.933], [8.444, 2.309, 6.132], [2.541, 6.45, 23.707], [2.635, 10.307, 20.122], [2.537, 1.2, 23.71], [2.51, 5.439, 20.194], [6.038, 8.89, 23.765], [9.624, 5.034, 20.107], [4.286, 1.24, 21.755], [9.605, 1.538, 13.473], [9.539, 5.079, 22.235], [4.289, 2.493, 23.339], [0.79, 7.742, 23.337], [2.176, 2.867, 14.388], [7.788, 7.743, 23.337], [2.418, 2.46, 19.42], [0.657, 6.226, 19.628], [7.799, 4.742, 14.775], [7.788, 1.243, 21.754], [0.789, 2.492, 23.338], [1.921, 3.528, 17.608], [2.539, 8.89, 23.769], [3.298, 2.986, 16.22], [0.79, 3.964, 21.949], [0.785, 1.241, 21.753], [2.539, 3.641, 23.767], [9.538, 6.447, 23.707], [7.786, 6.492, 21.752], [7.296, 6.351, 18.646], [9.601, 8.74, 17.512], [6.037, 6.449, 23.707], [9.539, 3.638, 23.76], [0.959, 5.338, 17.787], [2.541, 10.329, 22.24], [0.98, 0.781, 19.388], [6.038, 1.2, 23.71], [6.039, 5.079, 22.236], [0.486, 2.099, 17.928], [10.245, 7.81, 19.117], [7.829, 0.488, 19.37], [4.326, 2.946, 19.753], [7.788, 9.215, 21.949], [6.039, 10.329, 22.239], [9.539, 8.887, 23.76], [6.039, 3.641, 23.764], [7.285, 5.714, 16.546], [4.287, 6.49, 21.75], [6.009, 10.388, 20.111], [5.137, 1.876, 18.432], [3.844, 4.397, 18.392], [5.812, 4.646, 20.084], [4.288, 3.963, 21.95], [4.288, 7.741, 23.337], [2.647, 9.604, 15.158], [3.26, 7.041, 15.988], [7.789, 2.493, 23.338], [7.842, 4.38, 19.396], [2.495, 8.685, 16.883], [4.289, 9.213, 21.95], [5.637, 7.754, 19.518], [4.238, 6.14, 19.367], [4.331, 9.454, 19.404], [9.54, 10.328, 22.237], [0.793, 9.215, 21.951], [2.539, 5.078, 22.237], [7.788, 3.965, 21.948], [7.7, 8.71, 18.682], [8.704, 0.154, 17.517], [0.947, 9.911, 17.877], [9.656, 0.113, 20.091], [2.277, 4.773, 13.679], [9.539, 1.196, 23.71], [0.788, 6.49, 21.753], [0.866, 3.624, 15.765], [8.346, 2.922, 12.51], [6.984, 3.644, 14.995], [4.555, 6.803, 15.704], [5.086, 1.822, 16.259], [0.69, 7.827, 16.489], [8.576, 1.565, 10.907], [9.782, 1.446, 15.998], [1.324, 1.101, 15.139], [4.06, 9.889, 17.563], [7.032, 2.475, 14.31], [6.931, 7.637, 18.987], [7.767, 2.422, 19.289], [2.511, 0.392, 14.878], [3.723, 6.288, 12.113], [8.765, 7.084, 16.406], [3.506, 1.216, 14.395], [0.128, 5.941, 15.774], [8.353, 4.374, 17.52], [6.093, 3.793, 16.049], [3.11, 7.733, 18.856]]}, "structure_after_r2SCAN": {"cell_angstrom": [10.5, 10.5, 29.0], "elements": "O O O O Si O O Si O O O Si O O Si O O Si O O O O O O O O O O Si O Si O Si O O Si O Si O O O O Si O Si O O Si O O Si Si Si O O Si O O O O O Si Si O Si Si O Si Si Si O O O O O O O O O O Hf Hf Hf Hf Hf O Hf O O Hf Hf O O O O O O O O Hf O O O Hf Hf O Hf O O Hf Hf O Hf O O Hf O O O O O O Hf O O Hf Hf Hf O O Hf Hf Hf O Hf O O O O O O O O O Bi B B Bi O O Bi O O O B O B O O O Bi O O O", "tags": "01000010101100001000110010110110011101110110101010101000111111100011011021212121222121112212122222112212122111122221211112211211211122221111122111111111111111111111", "positions_angstrom": [[1.927, 1.31, 7.627], [8.279, 9.721, 12.354], [3.949, 4.829, 5.856], [0.362, 1.265, 5.506], [1.901, 1.433, 5.994], [4.692, 8.739, 5.372], [5.291, 6.66, 14.295], [2.369, 4.428, 5.986], [1.819, 2.062, 12.17], [0.579, 6.617, 7.43], [10.518, 3.868, 11.672], [5.021, 7.076, 12.724], [9.398, 4.539, 7.207], [5.057, 4.369, 8.057], [8.849, 8.543, 6.052], [2.846, 0.21, 5.48], [0.323, 9.709, 12.247], [0.757, 1.27, 8.744], [10.086, 7.746, 5.331], [2.122, 8.178, 5.851], [7.796, 7.015, 9.617], [1.058, 6.207, 11.861], [7.41, 8.107, 5.419], [7.438, 3.297, 8.432], [5.277, 2.614, 10.058], [5.612, 6.641, 6.666], [4.678, 8.441, 9.929], [2.262, 8.655, 10.949], [5.364, 5.053, 6.626], [8.831, 5.778, 11.577], [2.491, 5.368, 12.101], [6.166, 9.104, 7.49], [8.04, 3.655, 6.955], [2.461, 4.286, 10.869], [10.477, 5.29, 9.518], [8.747, 8.273, 9.226], [9.86, 1.13, 7.939], [9.597, 10.202, 13.205], [5.223, 6.165, 16.578], [0.884, 2.594, 9.623], [2.357, 2.89, 5.433], [7.905, 9.564, 9.694], [7.379, 6.122, 10.884], [6.804, 4.389, 6.145], [1.374, 3.08, 11.066], [1.598, 4.3, 7.442], [3.856, 0.281, 11.017], [5.981, 8.136, 6.182], [6.362, 0.569, 11.318], [1.528, 5.65, 5.231], [5.156, 1.012, 10.34], [9.491, 1.085, 6.352], [6.064, 3.76, 9.204], [8.904, 10.156, 5.9], [3.611, 9.394, 7.678], [0.962, 7.053, 5.913], [9.585, 9.735, 14.751], [10.17, 8.263, 10.057], [6.442, 6.826, 11.983], [0.932, 10.503, 9.715], [6.585, 4.813, 10.341], [7.845, 0.009, 10.995], [3.784, 9.15, 11.154], [8.875, 8.168, 7.626], [4.966, 9.235, 8.569], [0.256, 5.11, 7.945], [4.526, 8.605, 12.496], [10.34, 5.415, 11.117], [3.306, 9.262, 6.078], [0.775, 9.285, 10.755], [5.309, 0.3, 8.926], [8.444, 2.309, 6.132], [2.622, 6.159, 23.09], [2.68, 9.991, 19.53], [2.618, 0.91, 23.093], [2.573, 5.15, 19.554], [6.12, 8.599, 23.148], [9.74, 4.84, 19.486], [4.367, 0.949, 21.138], [9.554, 1.364, 13.303], [9.621, 4.788, 21.618], [4.37, 2.203, 22.722], [0.871, 7.451, 22.72], [2.26, 2.63, 14.076], [7.869, 7.452, 22.72], [2.579, 2.117, 18.897], [0.746, 6.124, 19.034], [7.607, 4.531, 14.191], [7.869, 0.952, 21.138], [0.87, 2.201, 22.721], [2.011, 3.321, 17.242], [2.621, 8.6, 23.152], [3.319, 2.583, 15.89], [0.872, 3.673, 21.332], [0.866, 0.951, 21.136], [2.62, 3.351, 23.15], [9.619, 6.156, 23.09], [7.867, 6.202, 21.135], [7.36, 6.152, 18.037], [9.504, 8.614, 16.767], [6.118, 6.158, 23.09], [9.62, 3.347, 23.143], [1.036, 5.156, 17.26], [2.622, 10.038, 21.623], [1.029, 0.509, 18.873], [6.12, 0.91, 23.093], [6.12, 4.788, 21.619], [0.484, 1.97, 17.596], [10.253, 7.582, 18.34], [7.849, 0.345, 18.858], [4.474, 2.652, 19.219], [7.87, 8.925, 21.332], [6.12, 10.038, 21.622], [9.621, 8.596, 23.144], [6.121, 3.35, 23.147], [7.176, 5.558, 15.954], [4.368, 6.2, 21.133], [6.054, 10.111, 19.532], [5.355, 1.557, 17.94], [3.943, 4.053, 17.861], [5.922, 4.395, 19.472], [4.37, 3.673, 21.333], [4.37, 7.45, 22.72], [2.535, 9.324, 14.621], [3.197, 6.792, 15.512], [7.87, 2.203, 22.721], [7.973, 4.231, 18.756], [2.39, 8.47, 16.368], [4.37, 8.923, 21.334], [5.693, 7.507, 18.948], [4.328, 5.87, 18.699], [4.38, 9.178, 18.808], [9.622, 10.038, 21.62], [0.874, 8.924, 21.334], [2.62, 4.788, 21.62], [7.87, 3.674, 21.331], [7.693, 8.515, 18.019], [8.677, 0.058, 17.037], [0.932, 9.739, 17.281], [9.694, -0.151, 19.515], [2.44, 4.589, 13.497], [9.62, 0.906, 23.093], [0.869, 6.199, 21.136], [0.916, 3.365, 15.395], [8.366, 2.746, 12.225], [6.819, 3.43, 14.487], [4.495, 6.538, 15.464], [5.133, 1.443, 15.788], [0.623, 7.585, 15.827], [8.744, 1.308, 10.721], [9.816, 1.45, 15.743], [1.307, 0.882, 14.728], [4.045, 9.652, 16.972], [6.874, 2.258, 13.797], [6.969, 7.432, 18.378], [7.935, 2.284, 18.701], [2.457, 0.137, 14.428], [3.857, 6.202, 12.013], [8.605, 6.938, 15.734], [3.512, 0.925, 13.999], [0.028, 5.647, 15.355], [8.433, 4.269, 16.821], [5.988, 3.551, 15.578], [3.115, 7.476, 18.303]]}, "run_times": ["melt and quench of 2 cells with the learned potential PET-MAD, 64 runs (164 atoms): 2,165 to 8,249 s each on 4 vCPUs (AMD EPYC, Intel Xeon).", "r²SCAN relaxation, 128 runs (164 atoms): 113 to 926 s each on 16 vCPUs (AMD EPYC, Intel Xeon).", "HSE06 single point, 4 runs (164 atoms): 850 to 1,168 s each on 16 vCPUs (Intel Xeon)."]}